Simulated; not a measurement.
{"formula": "NaLiGeSe3", "space_group": "Cmcm", "property": "relaxed structure and formation energy", "method": {"name": "r²SCAN+rVV10", "program": "dft"}, "notes": ["A learned potential took the relaxation's first steps, and DFT finished it. No distortion of lower symmetry was looked for, except any that an order of spins or orbitals brings, so the crystal may be unstable against one.", "The hull is built from a list of measured and predicted phases of these elements, in the same method. Most of those were relaxed by a learned potential and then loosely by DFT, which in a few left the potential's cell as it was.", "A label such as Se1 counts that element's sites, in the structure's order.", "The formation energy is relative to bcc Na, bcc Li, diamond Ge and trigonal Se.", "Our list of phases has no other structure of this formula, so none was compared."], "caution": "Some of these results are doubtful; see the notes after them.", "structure": {"cell": {"a": 3.807, "b": 13.546, "c": 10.833}, "sites": [["Na", "4c", 0, 0.2421, 0.25], ["Li", "4a", 0, 0, 0], ["Ge", "4c", 0, 0.5414, 0.25], ["Se", "4c", 0, 0.9241, 0.25], ["Se", "8f", 0, 0.3654, 0.5739]], "relaxed_in": "r²SCAN+rVV10", "before_relaxation": {"source": "a calculated one from the Alexandria database", "space_group": "Cmcm", "cell": {"a": 3.85, "b": 14.027, "c": 11.243}, "sites": [["Na", "4c", 0, 0.2318, 0.25], ["Li", "4a", 0, 0, 0], ["Ge", "4c", 0, 0.5342, 0.25], ["Se", "4c", 0, 0.9196, 0.25], ["Se", "8f", 0, 0.3736, 0.5789]]}}, "values": {"formation_energy_eV_per_atom": -0.841, "energy_above_hull_meV_per_atom": 53, "cohesive_energy_eV_per_atom": 3.33, "band_gap_eV": 0.34, "gap_is_direct": false, "least_direct_gap_eV": 0.56, "density_g_per_cm3": 4.04, "volume_Å3_per_atom": 23.27, "magnetic_order": "none", "dimensions_of_bonding": 3, "is_polar": false, "nearest_neighbours_Å": {"Ge–Se": 2.29, "Li–Se": 2.75, "Na–Se": 3.06}, "neighbours": {"Na": "6 Se (4 at 3.06 and 2 at 3.11 Å) [NaSe₆ trigonal prism]", "Li": "6 Se (4 at 2.75 and 2 at 2.90 Å) [LiSe₆ octahedron]", "Ge": "4 Se (2 at 2.29 and 2 at 2.48 Å) [GeSe₄ tetrahedron, angles 100 to 113°]", "Se1": "2 Ge at 2.48 Å (100° apart), 2 Li at 2.90 Å and 2 Na at 3.11 Å", "Se2": "1 Ge at 2.29 Å, 2 Li at 2.75 Å and 2 Na at 3.06 Å"}, "shortest_distances_of_other_pairs_Å": {"Na–Ge": 3.32, "Li–Ge": 3.36, "Na–Na": 3.81, "Li–Li": 3.81, "Ge–Ge": 3.81}, "lowest_mixture_of_other_formulas": [{"formula": "Li4GeSe4", "space_group": "P4_2/nmc", "share_of_atoms": 0.375, "formation_energy_eV_per_atom": -1.083, "structure_is_by_analogy": true}, {"formula": "Na2Ge2Se5", "space_group": "Pna2_1", "share_of_atoms": 0.375, "formation_energy_eV_per_atom": -0.707, "structure_is_from": "the Materials Project"}, {"formula": "Na2GeSe3", "space_group": "P2_1/c", "share_of_atoms": 0.25, "formation_energy_eV_per_atom": -0.889, "structure_is_from": "the Materials Project"}], "energy_above_that_mixture_meV_per_atom": 53}, "notes_on_the_results": {"notes": ["With a gap as narrow as this crystal's, r²SCAN+rVV10 can put the wrong valley lowest, as it does in Ge.", "Through its 6 Se, Na shares faces with 2 Na, edges with 2 Li and 3 Ge, and corners with 8 Li and 2 Ge. Through its 6 Se, Li shares edges with 2 Na, 2 Li and 4 Ge, and corners with 8 Na and 2 Li (Li–Se–Li 138°). Through its 4 Se, Ge shares edges with 3 Na and 4 Li, and corners with 2 Na and 2 Ge (Ge–Se–Ge 100°).", "No moments survive from a start with parallel spins.", "The band gap is indirect, from the zone-boundary point k = (0, 1, 0) to Γ. The least direct gap lies at Γ. Here k is in the reciprocal axes of the conventional cell.", "In r²SCAN+rVV10, a gap as narrow as this crystal's is often half the real one, or less."], "on_the_method": {"known_error": "On compounds with a large volume per atom in our tests, it missed measured formation enthalpies by 0.06 eV per atom and volumes by 1.7% on average. Its competing phases and elements may have used any of our builds. Put on one zero, their energies agreed within 0.13 meV per atom in nine of ten, but about one magnetic run in fifty ended in another state."}}, "run_times": {"relaxation_and_ground_state": ["The learned potential PET-MAD, first guess at the structure, which DFT may not use (12 atoms): 11 s on 4 vCPUs (AMD EPYC).", "r²SCAN+rVV10 single point, 4 runs (12 atoms): from 15 s (81 k-points, light settings) to 29 s (40 k-points, spin-polarised) on 4 vCPUs (Intel Xeon), summing to 98 s.", "r²SCAN+rVV10 relaxation (12 atoms, 80 k-points, 8 steps): 16 s on 16 vCPUs (Intel Xeon).", "r²SCAN+rVV10 single point with band energies (12 atoms, 96 k-points, bands at 99 k-points): 16 s on 16 vCPUs (Intel Xeon).", "r²SCAN+rVV10 single point with band energies (12 atoms, 96 k-points, bands at 8 k-points): 19 s on 4 vCPUs (Intel Xeon).", "Together these used 17 vCPU-minutes."]}}